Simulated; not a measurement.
{"formula": "LaLuNi2Si4", "space_group": "Amm2", "property": "orbital make-up of the electronic states", "method": {"name": "r²SCAN, with Löwdin's projections of the states", "program": "our DFT code", "known_error": "In our tests on 61 crystals, our DFT code and VASP agreed within 0.05 eV on a centre and 1 point on a share nine times in ten, but another choice of orbitals often changes a share by 10 to 60% of itself, and typically moves a centre by 0.1 eV, or by 0.3 for an early metal's d and 0.7 for a metal's p."}, "notes": ["Our DFT code projects the states on free atoms' orbitals, made orthogonal by Löwdin's method, and our own script averages over energy, so counts and shares are approximate.", "A shell's centre is the mean energy of the middle 80% of its filled states, over all its element's atoms, and its marks are the means around their 10% and 90% points. Its count includes its share of the bonds, so a formally empty shell has one too.", "Energies are from the Fermi level, and states are counted down to −12 eV, or −17 for La 5d, Lu 5d and Si 3p. A shell may have gaps between its marks, so its centre is a mean and needn't be a level. Weight in a distant band can pull a mark far out, and the centre too.", "Densities of states are of both spins, and are converged to about 5%, except beside narrow peaks and in dips. Those at the Fermi level are averaged over about 0.1 eV, so beside a steep edge they take in its tail.", "The rest of the states lies in shells that aren't named, such as most elements' outer s, or in no orbital, as between the atoms. Most metals' empty p shells aren't projected on, so their neighbours' counts and shares take in part of that weight.", "The d shells of La and Lu are wide enough to take in part of the neighbours' states, so their weight in the filled states and at the Fermi level can be too high.", "The f shell of La is empty in the free atom, so its count is mixed in from other states, and its weight in the filled states and at the Fermi level depends much on the projection.", "r²SCAN puts Lu's filled 4f levels too high, so their centre is too shallow.", "These states are calculated without spin–orbit coupling, which would split Lu 4f."], "structure": {"cell": {"a": 3.999, "b": 4.056, "c": 16.48}, "sites": [["La", "2a", 0, 0, 0], ["Lu", "2b", 0.5, 0, 0.2144], ["Ni", "2a", 0, 0, 0.7839], ["Ni", "2b", 0.5, 0, 0.4252], ["Si", "2a", 0, 0, 0.3526], ["Si", "2a", 0, 0, 0.6496], ["Si", "2b", 0.5, 0, 0.5699], ["Si", "2b", 0.5, 0, 0.8527]], "relaxed_in": "r²SCAN", "starting_structure": "a calculated one from the Open Quantum Materials Database"}, "values": {"filled_shells": {"La 5d": {"electrons_per_atom": 2.5, "centre_eV": -2.96, "lower_mark_eV": -8.4, "upper_mark_eV": -0.5}, "La 4f": {"electrons_per_atom": 0.2, "centre_eV": -1.99, "lower_mark_eV": -5.7, "upper_mark_eV": -0.3}, "Lu 5d": {"electrons_per_atom": 2.3, "centre_eV": -3.15, "lower_mark_eV": -8.8, "upper_mark_eV": -0.5}, "Lu 4f": {"electrons_per_atom": 14.0, "centre_eV": -5.05, "lower_mark_eV": -5.1, "upper_mark_eV": -5.0}, "Ni 3d": {"electrons_per_atom": 8.9, "centre_eV": -2.59, "lower_mark_eV": -4.1, "upper_mark_eV": -1.3}, "Si 3p": {"electrons_per_atom": 2.9, "centre_eV": -3.71, "lower_mark_eV": -8.1, "upper_mark_eV": -1.0}}, "states_at_the_fermi_level_per_eV_per_atom": 0.34, "mean_states_per_eV_per_atom_in_ranges_from_the_fermi_level": {"−1.5 to 0 eV": 0.54, "−0.3 to 0 eV": 0.38, "0 to 0.3 eV": 0.34, "0 to 1.5 eV": 0.3}, "shares_at_the_fermi_level_percent": {"Si 3p": 30, "Ni 3d": 24, "La 5d": 16, "Lu 5d": 15, "La 4f": 3, "the rest": 12}, "states_at_the_fermi_level_per_eV_per_atom_of_its_element": {"La 5d": 0.44, "La 4f": 0.08, "Lu 5d": 0.42, "Lu 4f": 0.003, "Ni 3d": 0.33, "Si 3p": 0.2}}, "ground_state": {"method": "r²SCAN", "program": "our DFT code", "energy_above_hull_meV_per_atom": 18, "magnetic_order": "none"}, "notes_on_the_results": {"notes": ["Within 1.5 eV of the Fermi level the density of states, per eV and atom and averaged over about 0.1 eV, is highest (0.76) at the lower end of that range. Within 1.5 eV of the Fermi level it is lowest (0.20) at +0.55 eV."]}, "run_times": {"this_property": ["Our DFT code, r²SCAN single point with density of states (8 atoms, 9×9×9 k-mesh, 17×17×17 k-mesh for the density of states): 83 s on 16 vCPUs (Intel Xeon)."]}}